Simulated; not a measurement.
{"formula": "Ge4Te2SeS", "space_group": "Fmm2", "property": "relaxed structure and formation energy", "method": {"name": "r²SCAN+rVV10", "program": "dft"}, "notes": ["A learned potential took the relaxation's first steps, and DFT finished it. No distortion of lower symmetry was looked for, except any that an order of spins or orbitals brings, so the crystal may be unstable against one.", "The values with spin–orbit coupling rest on a further run, with no atom moved. All the others leave it out.", "The hull is built from a list of measured and predicted phases of these elements, in the same method. Most of those were relaxed by a learned potential and then loosely by DFT, which in a few left the potential's cell as it was.", "A label such as Ge1 counts that element's sites, in the structure's order.", "Our list of phases has no other structure of this formula, so none was compared."], "caution": "Some of these results are doubtful; see the notes after them.", "structure": {"cell": {"a": 7.957, "b": 11.563, "c": 8.591}, "sites": [["Ge", "8c", 0, 0.2458, 0], ["Ge", "8d", 0.237, 0, 0.2759], ["Te", "8b", 0.25, 0.25, 0.2221], ["Se", "4a", 0, 0, 0.975], ["S", "4a", 0, 0, 0.4553]], "relaxed_in": "r²SCAN+rVV10", "before_relaxation": {"source": "a calculated one from the Alexandria database", "space_group": "Fmm2", "cell": {"a": 8.087, "b": 11.679, "c": 8.694}, "sites": [["Ge", "8c", 0, 0.2452, 0], ["Ge", "8d", 0.2353, 0, 0.2775], ["Te", "8b", 0.25, 0.25, 0.2229], ["Se", "4a", 0, 0, 0.9773], ["S", "4a", 0, 0, 0.4563]]}}, "values": {"formation_energy_eV_per_atom": -0.07, "energy_above_hull_meV_per_atom": 100, "cohesive_energy_eV_per_atom": 3.45, "band_gap_eV": 0.0, "states_at_fermi_level_per_eV_per_atom": 0.004, "unenhanced_sommerfeld_coefficient_mJ_per_K2_per_mol_of_atoms": 0.009, "density_g_per_cm3": 5.52, "volume_Å3_per_atom": 24.7, "magnetic_order": "none", "formation_energy_with_spin_orbit_eV_per_atom": -0.065, "band_gap_with_spin_orbit_eV": 0.0, "states_at_fermi_level_with_spin_orbit_per_eV_per_atom": 0.004, "dimensions_of_bonding": 3, "is_polar": true, "nearest_neighbours_Å": {"Ge–S": 2.44, "Ge–Se": 2.7, "Ge–Te": 2.76}, "neighbours": {"Ge1": "4 Te (2 at 2.76 and 2 at 3.11 Å), 1 Se at 2.85 Å and 1 S at 2.96 Å", "Ge2": "1 S at 2.44 Å, 2 Se at 2.70 and 3.20 Å and 2 Te at 2.93 Å", "Te": "6 Ge (2 at 2.76, 2 at 2.93 and 2 at 3.11 Å)", "Se": "6 Ge (2 at 2.70, 2 at 2.85 and 2 at 3.20 Å)", "S": "4 Ge (2 at 2.44 and 2 at 2.96 Å, the nearest two 101° apart)"}, "shortest_distances_of_other_pairs_Å": {"Ge–Ge": 3.77}, "lowest_mixture_of_other_formulas": [{"formula": "GeTe", "space_group": "R-3m", "share_of_atoms": 0.5, "formation_energy_eV_per_atom": -0.069, "structure_is_from": "Alexandria"}, {"formula": "GeSe", "space_group": "R-3m", "share_of_atoms": 0.25, "formation_energy_eV_per_atom": -0.242, "structure_is_from": "Alexandria"}, {"formula": "GeS2", "space_group": "I-42d", "share_of_atoms": 0.188, "formation_energy_eV_per_atom": -0.399, "structure_is_from": "the Materials Project"}, {"formula": "Ge", "share_of_atoms": 0.062}], "energy_above_that_mixture_meV_per_atom": 100}, "notes_on_the_results": {"notes": ["The states at the Fermi level are averaged over about 0.1 eV. The mesh of k-points doesn't resolve so few, so they and the Sommerfeld coefficient are only rough.", "Through its 4 Te, 1 Se and 1 S, Ge1 shares edges with 10 Ge, and corners with 8 Ge (Ge–Te/Se/S–Ge 99 to 173°). Through its 2 Te, 2 Se and 1 S, Ge2 shares edges with 7 Ge, and corners with 9 Ge (Ge–Se/Te–Ge 93 to 165°).", "The formation energy is relative to diamond Ge, trigonal Te, trigonal Se and orthorhombic S₈.", "The GeSe in the mixture lies 29 meV per atom below a measured form, which is in space group Pnma (COD 1528768).", "No moments survive from a start with parallel spins.", "Any gap is under 0.05 eV, as the valence and conduction bands touch or nearly do. They are at most 0.04 eV apart.", "With spin–orbit coupling it has no gap, as the valence and conduction bands overlap by at least 0.05 eV.", "Its bands, in r²SCAN+rVV10, touch or overlap only slightly, and that functional can close a real gap."], "on_the_method": {"known_error": "On compounds with a large volume per atom in our tests, it missed measured formation enthalpies by 0.06 eV per atom and volumes by 1.7% on average. Its competing phases and elements may have used any of our builds. Put on one zero, their energies agreed within 0.13 meV per atom in nine of ten, but about one magnetic run in fifty ended in another state."}}, "run_times": {"relaxation_and_ground_state": ["The learned potential PET-MAD, first guess at the structure, which DFT may not use (8 atoms): 14 s on 4 vCPUs (AMD EPYC).", "r²SCAN+rVV10 single point, 4 runs (8 atoms): from 10 s (75 k-points, light settings) to 17 s (4×4×4 k-mesh, spin-polarised) on 4 vCPUs (AMD EPYC), summing to 57 s.", "r²SCAN+rVV10 relaxation (8 atoms, 200 k-points, 11 steps): 28 s on 16 vCPUs (AMD EPYC).", "r²SCAN+rVV10 single point with band energies, 2 runs (8 atoms, 128 k-points): 13 s (bands at 111 k-points) and 30 s (bands at 629 k-points) on 16 vCPUs (AMD EPYC).", "r²SCAN+rVV10 single point with band energies, 2 runs (8 atoms, 128 k-points): 15 s (bands at 17 k-points) and 15 s (bands at 7 k-points) on 4 vCPUs (AMD EPYC).", "r²SCAN+rVV10 single point with density of states (8 atoms, 5×5×5 k-mesh, 10×10×10 k-mesh for the density of states): 17 s on 16 vCPUs (AMD EPYC).", "r²SCAN+rVV10+SOC single point with density of states (8 atoms, 5×5×5 k-mesh, 10×10×10 k-mesh for the density of states): 97 s on 16 vCPUs (AMD EPYC).", "r²SCAN+rVV10+SOC single point with band energies (8 atoms, 5×5×5 k-mesh, bands at 9 k-points): 12 s on 16 vCPUs (AMD EPYC).", "Together these used 59 vCPU-minutes."]}}